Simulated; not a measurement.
{"formula": "MgZnSeS", "space_group": "P3m1", "property": "point defect", "of": {"defect": "interstitial H"}, "method": {"name": "HSE06 supercell at one k-point, with the atoms held where r²SCAN left them after a search in PBEsol, and corrected for its size", "program": "VASP 6.6.1, with our DFT code for the band gap and the permittivities, and pydefect 0.10.1 for the correction", "known_error": "Hydrogen's levels were 0.09 eV from measured ones on average in eight semiconductors."}, "notes": ["Charges from +1 to −1 were calculated, in a supercell of 48 atoms whose images lie 10.4 Å apart. There, at one mean-value k-point, away from Γ, VASP relaxed eleven defect structures with PBEsol, and then, with r²SCAN, the best at each charge that the defect held. A relaxation stops, often at its first step in the second functional, once it is predicted to gain under 4 meV more in the first or 8 meV in the second, and that gain is counted. One that runs out of steps may have up to 50 meV left. The size correction (after Kumagai and Oba) uses a static permittivity of 7.8 to 8.2 by axis.", "Only its likeliest places were calculated, so a lower one may have been missed. Only the nearest neighbours are listed, so longer bonds may be left out.", "The remaining notes are on the crystal's structure and ground state.", "The gap in r²SCAN is typically 20 to 30% too narrow, by our tests."], "caution": "Some of these results are doubtful; see the notes after them.", "structure": {"cell": {"a": 3.995, "c": 6.586}, "sites": [["Mg", "1a", 0, 0, 0], ["Zn", "1b", "1/3", "2/3", 0.4793], ["Se", "1b", "1/3", "2/3", 0.8512], ["S", "1a", 0, 0, 0.3727]], "relaxed_in": "r²SCAN", "starting_structure": "a calculated one from the Open Quantum Materials Database"}, "values": {"host_band_gap_eV": 2.86, "stable_charges": [1, -1], "transition_levels": [{"charges": "+1/-1", "above_valence_band_eV": 1.99, "below_conduction_band_eV": 0.86}]}, "ground_state": {"method": "r²SCAN", "program": "our DFT code", "energy_above_hull_meV_per_atom": 86, "magnetic_order": "none"}, "notes_on_the_results": {"notes": ["VASP then ran HSE06 on four of the defect's structures and on the perfect cell, with the atoms held. Those are the states that were stable in r²SCAN or might become so, and the hybrid hasn't tested any other charge. The valence-band top is the perfect cell's highest level, moved by r²SCAN's step from its k-point to the true top, and the gap of 2.9 eV is HSE06's by our DFT code.", "As the Fermi level rises through the gap, the defect's charge goes from +1 to −1. (+1/−1) lies 1.99 eV above the valence-band top and 0.86 eV below the conduction-band bottom. It takes more than one electron at once (negative U), and there the charge 0 lies 0.80 eV higher.", "Counting from the valence-band top, the study from r²SCAN's energies, in the same gap, has (+1/−1) at 1.92 eV.", "At a charge of +1, it has 1 S at 1.36 Å, and one Zn atom has moved 0.9 Å away from it. At a charge of −1, it has 3 Mg at 1.98 Å.", "HSE06 often makes so wide a gap too narrow, by a few tenths of an eV or, in the widest, by over 2 eV, so levels may lie further from one edge or both than is given, and one just inside the true gap may be missed."]}, "run_times": {"this_property": ["Our DFT code, r²SCAN single point (4 atoms, 144 k-points): 6 s on 4 vCPUs (AMD EPYC).", "Our DFT code, HSE06 single point (4 atoms, 144 k-points): 11 s on 16 vCPUs (AMD EPYC).", "Our DFT code, r²SCAN single point with band energies (4 atoms, 243 k-points, bands at 4 k-points): 6 s on 4 vCPUs (AMD EPYC).", "Our DFT code, r²SCAN DFPT Γ-point phonons, permittivity and Born charges with their ground state (4 atoms, 196 k-points, further k-points of its own for the field's response): 20 s on 4 vCPUs (AMD EPYC).", "pydefect, finite-size charge corrections, 17 runs: 2 to 4 s each on 4 vCPUs, summing to 45 s.", "Its runs, timed or not, include those on the perfect crystal, and the semilocal search for the defect's structures."]}}